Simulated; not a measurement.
{"what": "The passage of one V atom through monolayer 1T-HfS₂ with no defect.", "series": ["Metals through monolayer 1T-HfS₂ with no defect (the metal changes)", "V through openings in monolayer 1T-HfS₂ (the opening changes)", "V through sheets with no defect (the sheet changes)"], "method": "Plane-wave PAW DFT in our DFT code, with a smooth cutoff about 390 eV, Gaussian smearing of 0.01 eV, a dipole correction and a search for lower electronic states at each minimum and top. Structures, and every value that names no other method, are from r²SCAN+rVV10 on Γ alone, at its own lattice constant. The values of HSE06+rVV10, rev-vdW-DF2, RPBE are single points at those structures, and not their own minima or saddles. HSE06's rVV10 has our DFT code's own fitted damping. RPBE has no dispersion. Each value under energies includes the change that r²SCAN+rVV10 gave on a Γ-centred 3×3 k-mesh. The periodic cell is neutral, with one guest, and the sheet free-standing, with no substrate, metal film or field. Energies are static, with no zero-point or thermal terms, and with collinear spin and no spin–orbit coupling.", "search": "The learned potential PET-MAD-S 1.6 proposed the structures: it dropped the atom on up to ten spots of each face (or of one, where they're alike) and put it at 16 random places in the sheet, all within 2.4 Å of the cell's middle, and relaxed 13 ways through, of which 2 had their minima relaxed in DFT. The minima and tops given here were then relaxed in r²SCAN+rVV10, with every atom free and the cell fixed, the tops by a climbing elastic band. The atom was also dropped on any of the usual sites that those lacked in r²SCAN+rVV10 itself. The path is the lowest over all those hops, which may be joined through copies by symmetry. Hops that looked far lower than the highest weren't climbed. No path was tried on which the atom stays behind in place of one of the sheet's, so a lower route may exist.", "lab_check": "The barriers are unchecked, as we found no measured one for a metal's passage through a known opening. Against related measurements, mostly on supported sheets or bulk crystals, r²SCAN+rVV10 missed two of our marks. Taking a top under the free atom's energy plus 0.3 eV as passable, it gave 4 of 5 reported outcomes (3 of them inferred with DFT's help), but not the only one that was blocked, Au at bilayer silica. For K on graphene it gave a binding 46% (0.46 eV) stronger, and a height just over 7% lower, than those on graphite, against marks of 25% and 7%. It met our marks on 6 bond lengths in graphene's holes (1.2% off on average; 4 are EXAFS fits of N-doped carbon powders) and on adatoms' sites and magnetism (5 of 6 right, but not Co's site).", "known_errors": "The search can miss a lower path or minimum. A second one, with other random starts and twice the effort, moved 5 of 58 random cases' barriers by over 0.1 eV: one down by 0.4 eV (53%), and four up by 8 to 14%. Another learned potential led DFT to a barrier over 0.1 eV lower in 2 of 27 (by 4 to 5%), and to such a deeper minimum in 1 of 28 (by 7% of its binding). Cells about twice as large moved 10 barriers by 0.05 eV on average (1.5% of their mean, but 45% of the smallest), and their binding energies by up to 7%, though the cases that depend most on the k-mesh weren't among them. In 4 cases VASP, on the same structures, differed by up to 0.02 eV in the barrier (at most 8%) and up to 0.13 eV in the binding energy (29% of that one).", "definitions": "A minimum counts if the guest has pulled none of the sheet's atoms from its place, or else only where no other was found. A landing is the lowest such one that an atom dropped from that side relaxed into, which can lie within the sheet, or at which the proposed paths stopped at over 1.9 Å from the middle on that side, if the way from there has the same top. A barrier is the path's top over that landing, so it leaves out the energy to get away again afterwards. The binding energy is the free atom's and the empty sheet's, less that of the deepest minimum that counts, which needn't lie on the path. A height is over the sheet's middle plane, as that lies about the atom. The solid metal is bcc V.", "doubts": ["Some of these results are doubtful; see the notes after them."], "empty_sheet": {"cell": "Hf16S32", "unstrained_lattice_constant_A": 3.633, "faces_are_alike": true, "widest_straight_channel_radius_to_the_nuclei_A": 1.21, "cell_moment_muB": {"r²SCAN+rVV10": 0.0, "HSE06+rVV10": 0.0, "rev-vdW-DF2": 0.0, "RPBE": 0.0}, "highest_filled_and_lowest_empty_level_from_the_upper_vacuum_eV": {"r²SCAN+rVV10": [-6.69, -5.09], "HSE06+rVV10": [-7.04, -4.94]}}, "free_atom_moment_muB": {"r²SCAN+rVV10": 5.0, "HSE06+rVV10": 5.0, "rev-vdW-DF2": 5.0, "RPBE": 5.0}, "outcome": "In r²SCAN+rVV10 the cell's moment is 1 μB at the upper landing and 3 at the top, so the barrier assumes that the spin changes freely on the way.", "energies": {"barrier_from_above_eV": {"r²SCAN+rVV10": 2.92, "HSE06+rVV10": 3.01, "rev-vdW-DF2": 2.56, "RPBE": 2.56}, "binding_energy_eV": {"r²SCAN+rVV10": 3.31, "HSE06+rVV10": 2.97, "rev-vdW-DF2": 3.87, "RPBE": 3.23}, "top_over_the_free_atom_eV": {"r²SCAN+rVV10": -0.39, "HSE06+rVV10": 0.05, "rev-vdW-DF2": -1.31, "RPBE": -0.67}, "deepest_minimum_over_the_solid_metal_eV": {"r²SCAN+rVV10": 1.6}, "top_over_the_solid_metal_eV": {"r²SCAN+rVV10": 4.52}}, "agreement": {"barrier_from_above": "The 4 functionals span 0.45 eV (15% of r²SCAN+rVV10's value), and agree on the sign.", "binding_energy": "The 4 functionals span 0.90 eV (27% of r²SCAN+rVV10's value), and agree on the sign.", "top_over_the_free_atom": "The 4 functionals span 1.36 eV (349% of r²SCAN+rVV10's value), and differ in sign."}, "rates": {"about": "log₁₀ of the passages a second of an atom at the upper landing, by Arrhenius's law with an assumed, and not calculated, attempt frequency of 10¹³ per second. It leaves out getting away on the far side, and the atom's leaving by easier ways.", "at_100_C": {"r²SCAN+rVV10": -26.4, "HSE06+rVV10": -27.7, "rev-vdW-DF2": -21.6, "RPBE": -21.6, "spread_in_decades": 6.1}, "at_400_C": {"r²SCAN+rVV10": -8.9, "HSE06+rVV10": -9.5, "rev-vdW-DF2": -6.2, "RPBE": -6.2, "spread_in_decades": 3.4}}, "landing_from_above": {"height_A": 2.29, "nearest_neighbours_A": {"S": [2.27, 2.29, 2.29], "Hf": [3.12, 3.12, 3.25]}, "guest_hirshfeld_moment_muB": 2.08, "guest_bader_charge_e": 1.21, "largest_move_of_a_sheet_atom_A": 0.14, "cell_moment_muB": {"r²SCAN+rVV10": 1.0, "HSE06+rVV10": 1.0, "rev-vdW-DF2": 1.0, "RPBE": 1.0}, "about_the_moments": "On the finer k-mesh r²SCAN+rVV10 gives the cell 3.0 μB, so these moments, and the splitting of any levels, come partly from the coarser one.", "highest_filled_and_lowest_empty_level_from_the_upper_vacuum_eV": {"r²SCAN+rVV10": [-4.88, -4.72], "HSE06+rVV10": [-4.95, -4.55]}}, "top_of_the_path": {"height_A": 0.09, "nearest_neighbours_A": {"S": [2.42, 2.44, 2.54, 2.62, 2.63], "Hf": [2.57, 2.65, 3.01, 3.32]}, "guest_hirshfeld_moment_muB": 1.77, "guest_bader_charge_e": 1.04, "sheet_bonds_opened": ["Hf–S from 2.54 to 4.25 Å", "Hf–S from 2.54 to 4.45 Å"], "largest_move_of_a_sheet_atom_A": 1.35, "cell_moment_muB": {"r²SCAN+rVV10": 3.0, "HSE06+rVV10": 3.0, "rev-vdW-DF2": 3.0, "RPBE": 3.0}, "highest_filled_and_lowest_empty_level_from_the_upper_vacuum_eV": {"r²SCAN+rVV10": [-5.08, -4.94], "HSE06+rVV10": [-5.07, -4.77]}, "energy_of_bending_the_sheet_alone_eV": 3.79}, "path": {"about": "From above to below, in r²SCAN+rVV10, without the finer mesh. Energies count from the landing from above, and the images' include the smearing's entropy.", "steps": [{"minimum_eV": 0.0, "height_A": 2.29, "nearest_neighbours_A": {"S": [2.27, 2.29, 2.29], "Hf": [3.12, 3.12, 3.25]}}, {"hop": "climbed", "top_eV": 2.77, "images_height_A": [2.29, 1.79, 1.34, 1.34, 1.24, 0.93, 0.44, 0.09, 0.0], "images_eV": [0.11, 0.48, 0.53, 0.71, 1.14, 2.16, 2.69, 2.77, 2.64], "images_cell_moment_muB": [3.0, 3.0, 3.0, 3.0, 1.0, 3.0, 3.0, 3.0, 3.0]}, {"minimum_eV": 2.64, "height_A": 0.0, "nearest_neighbours_A": {"S": [2.46, 2.46, 2.63, 2.63, 2.78, 2.78], "Hf": [2.62, 2.62, 3.21, 3.21]}}, {"hop": "a copy of another by symmetry", "top_eV": 2.77, "images_height_A": [-0.0, -0.09, -0.44, -0.93, -1.24, -1.34, -1.34, -1.79, -2.29], "images_eV": [2.64, 2.77, 2.69, 2.16, 1.14, 0.71, 0.53, 0.48, 0.11], "images_cell_moment_muB": [3.0, 3.0, 3.0, 3.0, 1.0, 3.0, 3.0, 3.0, 3.0]}, {"minimum_eV": 0.0, "height_A": -2.29, "nearest_neighbours_A": {"S": [2.27, 2.29, 2.29], "Hf": [3.12, 3.12, 3.25]}}]}, "structures": {"about": "Cartesian positions in Å, from r²SCAN+rVV10, of the guest and of 24 of the sheet's atoms about its way.", "cell": [[14.533, 0.0, 0.0], [-7.267, 12.586, 0.0], [0.0, 0.0, 17.0]], "empty": ["Hf -0.91 1.57 0.00", "S 0.91 0.52 1.44", "S -0.91 -0.52 -1.44", "S -0.91 3.67 1.44", "S -2.72 2.62 -1.44", "Hf 0.91 -1.57 0.00", "S 2.73 -2.62 1.44", "S 0.91 -3.67 -1.44", "Hf 2.72 1.57 0.00", "S 4.54 0.53 1.44", "S 2.73 -0.52 -1.44", "Hf 0.91 4.72 0.00", "S 2.72 3.67 1.44", "S 0.91 2.62 -1.44", "Hf 4.54 -1.57 0.00", "S 4.54 2.62 -1.44", "S -4.54 -2.62 1.44", "Hf -4.54 1.57 0.00", "S -2.73 0.53 1.44", "S -4.54 -0.52 -1.44", "Hf -0.91 -4.72 0.00", "Hf -2.72 -1.57 0.00", "S -0.91 -2.62 1.44", "S -2.72 -3.67 -1.44"], "landing_from_above": ["V -0.87 -0.50 2.28", "Hf -0.90 1.59 -0.04", "S 0.97 0.56 1.48", "S -0.90 -0.52 -1.46", "S -0.91 3.64 1.45", "S -2.72 2.64 -1.46", "Hf 0.92 -1.57 -0.04", "S 2.70 -2.61 1.45", "S 0.92 -3.68 -1.46", "Hf 2.74 1.58 -0.04", "S 4.53 0.52 1.45", "S 2.75 -0.53 -1.47", "Hf 0.91 4.70 0.00", "S 2.72 3.66 1.45", "S 0.91 2.64 -1.47", "Hf 4.52 -1.56 0.00", "S 4.56 2.63 -1.45", "S -4.51 -2.60 1.42", "Hf -4.58 1.61 -0.03", "S -2.76 0.52 1.48", "S -4.55 -0.51 -1.46", "Hf -0.89 -4.77 -0.03", "Hf -2.78 -1.60 -0.12", "S -0.93 -2.65 1.48", "S -2.71 -3.69 -1.46"], "top_of_the_path": ["V -0.14 -0.21 0.08", "Hf -1.23 1.91 -1.08", "S 1.10 0.35 2.12", "S -1.13 -0.37 -2.12", "S -1.00 3.47 0.98", "S -3.18 2.97 -1.98", "Hf 1.33 -1.98 1.22", "S 3.31 -3.03 2.04", "S 1.06 -3.49 -0.91", "Hf 2.68 1.50 0.52", "S 4.66 0.49 1.71", "S 2.31 -0.69 -0.72", "Hf 0.90 4.70 -0.12", "S 2.60 3.80 1.57", "S 1.15 2.49 -1.41", "Hf 4.61 -1.63 0.25", "S 4.43 2.53 -1.18", "S -4.44 -2.51 1.13", "Hf -4.61 1.62 -0.26", "S -2.44 0.64 0.77", "S -4.73 -0.44 -1.77", "Hf -0.91 -4.71 0.07", "Hf -2.78 -1.49 -0.61", "S -1.11 -2.32 1.29", "S -2.60 -3.80 -1.59"]}, "notes_on_the_results": {"doubts": ["The program couldn't confirm that the top is a first-order saddle.", "One end of the highest band was in another electronic state than its minimum, and 0.11 eV from it.", "The finer k-mesh moved r²SCAN+rVV10's binding energy from 3.67 to 3.31 eV, so it probably depends on the cell's size too. On that mesh the guest leaves a band partly filled, which at this coverage costs an energy that a lone atom wouldn't pay."]}, "run_times": ["relaxation with r²SCAN+rVV10 in our DFT code (3 atoms): 8 s on 8 vCPUs (AMD EPYC).", "starting structures, relaxed by the learned potential PET-MAD-S 1.6 (48 atoms): 26 s on 4 vCPUs (AMD EPYC).", "r²SCAN+rVV10 relaxations in our DFT code, with searches for lower electronic states, 9 runs (48 to 49 atoms): 41 to 1,165 s each on 16 vCPUs (AMD EPYC, Intel Xeon).", "a search for resting places and paths, by the learned potential PET-MAD-S 1.6 (49 atoms): 859 s on 8 vCPUs (AMD EPYC).", "r²SCAN+rVV10 climbing elastic band in our DFT code, with a search for lower electronic states at its top, 6 runs (49 atoms): 1,083 to 1,607 s each on 16 vCPUs (AMD EPYC, Intel Xeon).", "single points in our DFT code, with searches for lower electronic states, by r²SCAN+rVV10, rev-vdW-DF2, RPBE, 4 runs (1 to 49 atoms): 229 to 942 s each on 16 vCPUs (AMD EPYC, Intel Xeon).", "HSE06+rVV10 single point in our DFT code, started from r²SCAN+rVV10's, with searches for lower electronic states, 2 runs (49 atoms): 25 to 28 s each on one H100.", "single points in our DFT code, with searches for lower electronic states, by r²SCAN+rVV10 (48 atoms): 124 s on 16 vCPUs (Intel Xeon).", "HSE06+rVV10 single point in our DFT code, started from r²SCAN+rVV10's, with searches for lower electronic states, 2 runs (1 to 48 atoms): 19 to 27 s each on one H200.", "r²SCAN+rVV10 relaxation of the solid metal in our DFT code (1 atoms): 21 s on 8 vCPUs (AMD EPYC)."]}